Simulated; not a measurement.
{"formula": "Cs2LiGaP2", "space_group": "Ibam", "property": "band gap", "method": {"name": "HSE06, without phonons or spin–orbit coupling, but for the values that name the coupling", "program": "dft", "known_error": "In our tests on 150 semiconductors to which it gave 1 to 4 eV, HSE06 missed the measured gap by 0.3 eV on average, and was up to about 1 eV too narrow in ionic ones."}, "notes": ["Coordinates of k are in the reciprocal axes of the conventional cell."], "values": {"band_gap_eV": 2.05, "gap_type": "indirect, but nearly direct", "valence_top_at": "zone-boundary point k = (0, 1, 0)", "conduction_bottom_at": "Γ", "least_direct_gap_eV": 2.08, "least_direct_gap_at": "Γ", "band_gap_with_spin_orbit_eV": 2.04}, "structure": {"cell": {"a": 6.286, "b": 16.334, "c": 6.238}, "sites": [["Cs", "8j", 0.2289, 0.1733, 0], ["Li", "4a", 0, 0, 0.25], ["Ga", "4b", 0.5, 0, 0.25], ["P", "8j", 0.2194, 0.4222, 0]], "relaxed_in": "r²SCAN+rVV10", "starting_structure": "a calculated one, made by putting other elements into a structure from the Materials Project or the Crystallography Open Database and relaxing it with the learned potential PET-OMat"}, "ground_state": {"method": "r²SCAN+rVV10", "program": "dft", "energy_above_hull_meV_per_atom": 0, "band_gap_eV": 1.59, "magnetic_order": "none"}, "notes_on_the_results": {"notes": ["The gap with spin–orbit coupling is HSE06's, less the 0.01 eV that the coupling takes from the gap in r²SCAN on this structure."]}, "run_times": {"this_property": ["HSE06 single point with band energies (12 atoms, 32 k-points, bands at 6 k-points): 31 s on 16 vCPUs (Intel Xeon).", "r²SCAN single point, 2 runs (12 atoms): 5 s (32 k-points) and 7 s (120 k-points) on 4 vCPUs (AMD EPYC).", "r²SCAN single point with band energies, 2 runs (12 atoms, 32 k-points): 8 s (bands at 32 k-points) and 12 s (bands at 47 k-points) on 4 vCPUs (AMD EPYC).", "r²SCAN+SOC single point with band energies (12 atoms, 32 k-points, with a search for the band edges over many further k-points): 13 s on 16 vCPUs (Intel Xeon).", "Together these used 14 vCPU-minutes.", "Of these, the runs added for a study of the band edges with spin–orbit coupling (methods run: r²SCAN, r²SCAN+SOC) used 5.6 vCPU-minutes.", "A calculation may also rest on runs that weren't added for it."]}}